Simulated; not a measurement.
{"material": "Fm-3m Ir(100) on Cmcm ZrGe₂(010)", "family": "joints between two conductors", "design": {"substrate": "ZrGe2", "film": "Ir", "fit": 1}, "method": "One abrupt interface between two stoichiometric slabs in vacuum, at 0 K, with the film strained to the substrate. Indices are on the axes of each space group's standard setting. Each crystal was relaxed beforehand in r²SCAN+rVV10 in VASP. The learned potential PET-MAD ranked its faces and endings, and with D3 chose the arrangement, and but for magnetic metals and some other magnets set the film's thinning and inner displacements and each slab's far face, which DFT holds as they are. r²SCAN+rVV10 in our DFT code (PAW, 480 eV, dipole correction) relaxed up to 6 Å on each side of the interface, and the same atoms of each slab alone, for up to three pairs of endings. The values are those of the pair with the highest work of separation less the cost of its two cuts, which is the potential's less what the bare slabs gain in DFT.", "check_against_measurements": {"summary": "The works were compared with published values for 30 pairs. The 6 pairs of solid elements, whose values rest on estimated surface energies, were 0.27 J/m² off (root mean square), but the 24 of a metal on a carbide, nitride or boride, mostly measured as liquid drops and then raised by 28% (the median by which the solid metals' calculated surface energies exceed their liquids' measured surface tensions), were 1.3 J/m² too high on average, and their differences hardly beat predicting none (1.15 against 1.26 J/m²). The work functions of 41 faces, nearly all of elements, were 0.31 eV off, and 0.11 eV too low on average. Works between other compounds, and the distance, are unchecked. About a fifth of the library was added after this comparison: most of its magnets, ordered alloys and semimetals, every crystal of over 24 atoms, and those with Pr, Nd or a noble gas.", "properties": {"work of separation": {"bar": "missed, with an error in a change of 1.18 J/m², against a bar of 0.45 and 1.44 for predicting no change", "least_change_taken_as_resolved": "1.45 J/m²"}, "contact potential": {"bar": "missed, with an error in a change of 0.41 eV, against a bar of 0.30 and 0.82 for predicting no change", "least_change_taken_as_resolved": "0.45 eV"}}}, "warnings": ["Nothing tests how far the two crystals would react in time, or whether this interface could be grown. Other faces, endings or oxygen contents can give very different values."], "substrate": {"formula": "ZrGe2", "space_group": "Cmcm", "lattice_lengths_A": [3.81, 15.131, 3.762], "face": "(010)", "cells_in_the_ending": 1, "outer_planes_before_relaxing": "Ge, Zr at 0.7 Å, Ge₂ at 2.9 Å", "on_the_relaxed_bare_face": "each element's outermost atom lies at a depth of 0.0 Å for Ge and 0.6 Å for Zr", "bare_work_function_eV": 4.33}, "film": {"formula": "Ir", "space_group": "Fm-3m", "lattice_lengths_A": [3.833, 3.833, 3.833], "face": "(100)", "cells_in_the_ending": 1, "outer_planes_before_relaxing": "Ir, Ir at 1.9 Å", "note": "The lattice lengths are the unstrained crystal's, and the bare levels the strained film's.", "bare_work_function_eV": 5.75}, "fit": "2 cells of Ir(100) on 1 of ZrGe₂(010), with [010] along [001], in 14.3 Å² and 26 atoms; the film is strained by −0.6% and −1.8% in the plane and +1.0% along its normal", "values": {"work_of_separation_J_per_m2": 5.56, "shortest_distance_across_A": 2.51, "contact_potential_eV": 1.42}, "standard_errors": {}, "definitions": {"work_of_separation_J_per_m2": "The energy to part the interface into two relaxed slabs, with the film still strained.", "shortest_distance_across_A": "The shortest distance between an atom of the substrate and one of the film.", "contact_potential_eV": "The film's work function less the substrate's, on the bare faces that join."}, "search": ["the learned potential PET-MAD, with D3's dispersion, relaxed 30 placings of 3 pairs of endings, and has a work of separation of 5.46 J/m² for this one", "ZrGe₂ ends, before relaxing and in one cell of its face, in Ge, Zr at 0.7 Å, Ge₂ at 2.9 Å"], "other_endings": ["in the same DFT with ZrGe₂ ending in Zr, Ge at 0.7 Å, Ge at 2.5 Å, which ranks 0.45 J/m² behind: contact potential +2.08 eV and work of separation 5.13 J/m², with a bare work function of 3.67 eV for ZrGe₂ and Ir–Ge nearest across (its joined cell's furthest atom, of Ge, moved 0.72 Å)", "in the same DFT with ZrGe₂ ending in Ge₂, Zr at 2.2 Å, Ge at 2.9 Å, which ranks 0.94 J/m² behind: contact potential +0.47 eV and work of separation 4.59 J/m², with a bare work function of 5.27 eV for ZrGe₂ and Ir–Ge nearest across (its joined cell's furthest atom, of Ir, moved 0.37 Å)"], "bonding": "shortest distance across 2.51 Å (Ir–Ge, the film's atom first); contacts within 1.17 times their covalent radii and 0.7 Å of both atoms' shortest: Ir–Ge 27.9 per nm² at 2.51–2.53 Å, Ir–Zr 27.9 per nm² at 3.07–3.09 Å", "structure": {"cell_A": [[3.762, 0.0, 0.0], [0.0, 3.81, 0.0], [0.0, 0.0, 40.32]], "symbols": "Ge Zr Ge Ge Zr Ge Ge Zr Ge Ge Zr Ge Ir Ir Ir Ir Ir Ir Ir Ir Ir Ir Ir Ir Ir Ir", "substrate_atoms": 12, "positions_from_the_learned_potential_A": [[2.82, 1.9, 6.9], [0.94, 3.81, 7.57], [0.94, 1.9, 9.72], [2.82, 0.0, 9.74], [2.82, 1.9, 11.93], [0.94, 0.0, 12.66], [2.82, 0.0, 14.4], [0.94, 1.9, 15.13], [0.94, 0.0, 17.3], [2.82, 1.91, 17.31], [2.82, 0.0, 19.5], [0.94, 1.91, 20.23], [0.94, 0.0, 33.42], [0.94, 1.91, 31.57], [0.94, 0.0, 29.63], [0.94, 1.91, 27.68], [0.94, 0.0, 25.74], [0.94, 1.91, 23.81], [0.94, 0.0, 21.86], [2.82, 1.91, 33.42], [2.82, 0.0, 31.57], [2.82, 1.91, 29.63], [2.82, 0.01, 27.68], [2.82, 1.91, 25.75], [2.82, 0.0, 23.8], [2.82, 1.91, 21.86]], "relaxed_positions_A": [[2.82, 1.9, 6.9], [0.94, 3.81, 7.57], [0.94, 1.9, 9.72], [2.82, 0.0, 9.74], [2.82, 1.9, 11.93], [0.94, 0.0, 12.66], [2.82, 0.0, 14.4], [0.94, 1.9, 15.13], [0.94, 0.0, 17.3], [2.82, 1.91, 17.31], [2.82, 0.0, 19.49], [0.94, 1.91, 20.26], [0.94, 0.0, 33.46], [0.94, 1.91, 31.61], [0.94, 0.0, 29.67], [0.94, 1.91, 27.72], [0.94, 0.0, 25.78], [0.94, 1.91, 23.86], [0.94, 0.0, 21.92], [2.82, 1.91, 33.46], [2.82, 0.0, 31.61], [2.82, 1.91, 29.67], [2.82, 0.0, 27.72], [2.82, 1.91, 25.78], [2.82, 0.0, 23.87], [2.82, 1.91, 21.92]], "largest_force_eV_per_A": 0.033}, "run_times": ["structure search with the learned potential PET-MAD and D3 (26 atoms): 66 s on 16 vCPUs (Intel Xeon).", "r²SCAN+rVV10 relaxation of a slab in our DFT code, 7 runs (12 to 26 atoms): 18 to 93 s each on 16 vCPUs (AMD EPYC).", "r²SCAN+rVV10 single point of a slab in our DFT code, 7 runs (12 to 26 atoms): 9 to 74 s each on 16 vCPUs (AMD EPYC, Intel Xeon)."]}